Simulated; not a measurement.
{"formula": "Ca3Sn2", "space_group": "P4_32_12", "property": "Mössbauer parameters", "of": {"nucleus": "119Sn"}, "method": {"name": "r²SCAN", "program": "dft", "known_error": "In our tests its isomer shifts missed 27 measured ones by 0.12 mm/s on average, and its splittings were typically a quarter off, and too large for tin(II)."}, "notes": ["The parameters are for atoms at rest. Velocities are for the γ ray of 23.87 keV. The splitting has the sign of eQVzz, for the excited level's tabulated quadrupole moment Q of −132 mb (Stone, IAEA, INDC(NDS)-0833, 2021).", "The isomer shift is against CaSnO₃ or SnO₂, from the density at the nucleus by a straight line that is fitted to the measured shifts of 27 sites. How well it ranks similar crystals hasn't been tested.", "Spin–orbit coupling is left out, which can move the gradients at and beside Sn. In our tests it moved some heavy elements' by next to nothing, and Bi's in Bi₂Se₃ by over half."], "caution": "The crystal's structure or ground state is in some doubt; see the notes after the results.", "values": {"sites": {"Sn": {"isomer_shift_mm_per_s": 1.9, "quadrupole_splitting_mm_per_s": -1.4, "Vzz_1e21_V_per_m2": 16.7, "asymmetry": 0.19, "Vzz_axis": "towards a neighbouring Sn"}}}, "structure": {"cell": {"a": 6.118, "c": 16.172}, "sites": [["Ca", "4a", 0.1708, 0.1708, 0], ["Ca", "8b", 0.0957, 0.3489, 0.3875], ["Sn", "8b", 0.0978, 0.1861, 0.8009]], "relaxed_in": "r²SCAN", "starting_structure": "a guess, made by putting other elements into another crystal's structure, and relaxing or resizing it with learned potentials"}, "ground_state": {"method": "r²SCAN", "program": "dft", "energy_above_hull_meV_per_atom": 30, "magnetic_order": "none"}, "notes_on_the_results": {"notes": ["By Löwdin's projections, Sn's valence shell holds 1.44 s and 3.42 p electrons, of which the p orbital along the axis of Vzz holds 0.92 electrons, and the two across it 1.25 each on average. These counts move charge from anions to cations, so they compare only between sites with like neighbours, and to about 0.03 electron. In our tests such counts followed large changes of a gradient, but not always those of about 10%. In a few test crystals an s electron was worth about +3.6 mm/s of shift, and a p electron −0.4.", "The remaining notes are on the crystal's structure and ground state.", "In r²SCAN, a gap as narrow as this crystal's is often half the real one, or less."]}, "run_times": {"this_property": ["r²SCAN single point with electric field gradients (20 atoms, 72 k-points): 59 s on 4 vCPUs (Intel Xeon).", "r²SCAN single point (20 atoms, 72 k-points): 91 s on 4 vCPUs (Intel Xeon).", "Together these used 10 vCPU-minutes."]}}